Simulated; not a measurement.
{"formula": "Ti5Re24", "space_group": "I-43m", "property": "electric field gradients and quadrupole couplings", "method": {"name": "r²SCAN", "program": "dft", "known_error": "In our tests on 74 crystals, 83 quadrupole couplings of various elements lay typically 10% from the measured ones, and within 25% four times in five, though small ones can be far off."}, "notes": ["The gradients are for atoms at rest. Vzz is the tensor's principal value of largest size. A coupling is the size of eQVzz/h, for the isotope's tabulated quadrupole moment Q (Stone, IAEA, INDC(NDS)-0833, 2021). A site's number counts its element's sites in the structure's order. The gradients are calculated with harder PAW data than usual, which can change the gradients at elements other than Re by about a tenth.", "Spin–orbit coupling is left out, which can move the gradients at and beside Re. In our tests it moved some heavy elements' by next to nothing, and Bi's in Bi₂Se₃ by over half."], "caution": "Some of these results are doubtful; see the notes after them.", "structure": {"cell": {"a": 9.596}, "sites": [["Ti", "2a", 0, 0, 0], ["Ti", "8c", 0.1839, 0.1839, 0.1839], ["Re", "24g", 0.0913, 0.0913, 0.7157], ["Re", "24g", 0.1408, 0.1408, 0.4589]], "relaxed_in": "r²SCAN", "starting_structure": "a measured one from the Crystallography Open Database"}, "values": {"sites": {"Ti1": {"Vzz_1e21_V_per_m2": 0.0}, "Ti2": {"Vzz_1e21_V_per_m2": 1.83, "asymmetry": 0.0, "isotope": "49Ti", "quadrupole_coupling_size_MHz": 10.9, "highest_NQR_line_MHz": 2.34}, "Re1": {"Vzz_1e21_V_per_m2": -11.0, "asymmetry": 0.09, "Vzz_axis": "at 42° to its shortest bond (to Re)", "isotope": "187Re", "quadrupole_coupling_size_MHz": 518, "highest_NQR_line_MHz": 155}, "Re2": {"Vzz_1e21_V_per_m2": 5.76, "asymmetry": 0.85, "Vzz_axis": "at 78° to its shortest bond (to Re)", "isotope": "187Re", "quadrupole_coupling_size_MHz": 270, "highest_NQR_line_MHz": 73.2}}}, "ground_state": {"method": "r²SCAN", "program": "dft", "energy_above_hull_meV_per_atom": 0, "magnetic_order": "none"}, "notes_on_the_results": {"notes": ["By Löwdin's projections, Re1's d orbitals hold 5.95 electrons, and dxy + dx²−y² − (dxz + dyz)/2 − dz² is −0.01, with z along the axis of Vzz; Re2's d orbitals hold 6.00 electrons, and dxy + dx²−y² − (dxz + dyz)/2 − dz² is +0.06, with z along the axis of Vzz. These counts move charge from anions to cations, so they compare only between sites with like neighbours, and to about 0.03 electron. A positive imbalance makes Vzz more positive, but uneven p orbitals, which aren't counted, often outweigh it.", "At Ti2, a coarser mesh of k-points may change the gradient by up to a quarter, or by 0.04 × 10²¹ V/m² where it is small.", "Where the asymmetry is near 1, Vzz's sign and axis say little."]}, "run_times": {"this_property": ["r²SCAN single point with electric field gradients (29 atoms, 7×7×7 k-mesh, 800 eV cutoff): 2.5 min on 16 vCPUs (AMD EPYC).", "r²SCAN single point with electric field gradients (29 atoms, 5×5×5 k-mesh, 800 eV cutoff): 4.2 min on 4 vCPUs (AMD EPYC).", "r²SCAN single point (29 atoms, 6×6×6 k-mesh): 41 s on 16 vCPUs (AMD EPYC).", "Together these used 68 vCPU-minutes."]}}